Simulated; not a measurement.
{"formula": "ScMg4Au5", "space_group": "P4/mmm", "property": "optical response and colour of a metal", "method": {"name": "r²SCAN", "program": "dft", "known_error": "In our tests on 21 metals, its reflectance near 633 nm missed the measured one by 4 percentage points in the median, but by 19 to 28 in copper, TiN and AuAl₂, and in an earlier test by 38 in VN."}, "notes": ["The spectrum is that of independent particles, without local fields or spin–orbit coupling. The free electrons' damping isn't calculated, but taken as 0.1 eV. The transitions between bands are smeared by 0.1 eV, and their lifetimes, which would smooth peaks and dips, are left out.", "A reflectance is a flat surface's at normal incidence, and the colour is that of its mirror reflection in daylight. They and ε are means over polarisations. The film is free-standing and has that mean ε, and the sunlight is AM1.5G. The sphere is far smaller than the wavelength, and a value for a range is a mean over photon energy.", "r²SCAN puts the filled d bands of Au too high, so any transitions from them begin too low, in a true metal by some tenths of an eV.", "The lowest plasmon is taken as the first energy at which ε₁ rises through zero with an ε₂ under 2, or under 5 if that zero is sharp."], "values": {"unscreened_plasma_energy_of_free_electrons_eV": 6.82, "least_unscreened_plasma_energy_over_polarisations_eV": 6.43, "polarisation_of_plasmon_and_onset": "none, as they are those of the mean ε", "lowest_plasmon_eV": null, "interband_onset_eV": null, "reflectance_percent": {"450 nm": 73, "550 nm": 76, "633 nm": 79, "650 nm": 79}, "permittivity_at_633_nm": {"ε1": -20, "ε2": 14}, "interband_ε2": {"0.5 eV": 113, "0.75 eV": 52, "1 eV": 27, "1.25 eV": 20, "1.5 eV": 22, "2 eV": 13, "3 eV": 5.4, "5 eV": 3.2}, "plasmonic_quality_−ε1/ε2_at_633_nm": 1.4, "colour_CIELAB": {"L*": 90, "a*": 1, "b*": 2, "C*": 3}, "sunlight_absorbed_by_an_opaque_piece_percent": 20, "daylight_through_a_10_nm_film_percent": 27, "width_of_hyperbolic_range_eV": 0.0, "absorption_of_a_small_sphere_in_water_um2_per_um3": {"400 to 700 nm": 16, "700 to 1350 nm": 2.7}, "mean_interband_ε2_from_800_to_2500_nm": 39}, "structure": {"cell": {"a": 3.287, "c": 16.572}, "sites": [["Sc", "1a", 0, 0, 0], ["Mg", "2g", 0, 0, 0.2054], ["Mg", "2g", 0, 0, 0.4024], ["Au", "1d", 0.5, 0.5, 0.5], ["Au", "2h", 0.5, 0.5, 0.1038], ["Au", "2h", 0.5, 0.5, 0.3044]], "relaxed_in": "r²SCAN", "starting_structure": "a calculated one from the Alexandria database"}, "ground_state": {"method": "r²SCAN", "program": "dft", "energy_above_hull_meV_per_atom": 11, "magnetic_order": "none"}, "notes_on_the_results": {"notes": ["The free electrons' plasma energy is 6.82 eV (7.0 across c and 6.4 along c). The mean ε₁ first rises through zero at 5.02 eV, but with an ε₂ of 3.3 that is too damped to count as a plasmon. With such a loss a zero counts only if its width is under a fifth of its energy, and this one's width is 2.58 eV. The mean ε has no plasmon up to 21 eV.", "Up to 8 eV, the mean ε₂ of the transitions between bands has a local peak of 4.8 at 5.6 eV. It is already over 1 at 0.3 eV, the lowest energy that is looked at, so no onset is given.", "Between 0.5 and 5 eV, a small sphere of it in water absorbs with its most prominent peak at 4.28 eV, where its cross-section for each volume is 137 μm² per μm³ and ε is −2.8 + 3.0i for the polarisation that absorbs most. The sphere's plasmon needs ε₁ near −3.5 and a small ε₂.", "From 6.33 eV to 6.46 eV, ε₁ is negative for one polarisation and positive for another, and that is the widest of several such stretches. But to count as hyperbolic it has to be larger in size than ε₂ in both, and no such range is 0.05 eV wide. Within that stretch it comes nearest at 6.40 eV, where ε is −1.2 + 3.8i across c and 0.15 + 4.0i along c."]}, "run_times": {"this_property": ["r²SCAN single point with independent-particle optics (10 atoms, 507 k-points, 134 bands, k·p interpolation between the k-points): 88 s on 4 vCPUs (AMD EPYC)."]}}